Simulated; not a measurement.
{"subject": "rutile GeO₂ with Ta on 2.08% of the Ge sites (7.5×10²⁰ cm⁻³)", "series": ["Dopants on 2.08% of the Ge sites of rutile GeO₂ (7.5×10²⁰ cm⁻³)", "Ta on Ge in rutile GeO₂"], "host": {"name": "rutile GeO₂", "space_group": "P4_2/mnm", "conventional_vectors_ang": {"a": [4.412, 0.0, 0.0], "b": [0.0, 4.412, 0.0], "c": [0.0, 0.0, 2.87]}, "about": "Its lattice was relaxed beforehand in our DFT code, with r²SCAN.", "conduction_edge_at": "Γ", "valence_edge_at": "Γ"}, "cell": {"about": "One neutral dopant in a periodic cell with the undoped lattice, so the dopants form an ordered array, all of them substitutional, with no pairs, clusters or compensating defects. It doesn't show whether so much can be dissolved, or how much of it would be active in a real sample. In particular, one neutral dopant can't form a negative DX centre by taking another's electron.", "formula": "Ge47O96Ta", "nearest_dopants_apart_ang": 12.3, "vectors_ang": [[8.823, 0.0, 8.61], [0.0, 8.823, 8.61], [0.0, -8.823, 8.61]]}, "structure": {"method": "r²SCAN in VASP 6.6.1 (our patched build), on a k-mesh of 3×3×3, through Γ, with our own optimiser. PBEsol first relaxed 6 starts with no symmetry in a cell of 72 atoms: the dopant on its site, with its neighbours moved out or in, with a bond broken in either of two ways, and shaken. r²SCAN then relaxed the lowest few there, each with the symmetry that it nearly had, and the best once more with no symmetry and a bond stretched. The lowest, and up to three others that might be lower at this concentration, were then relaxed in this cell. A form with less symmetry is taken only if it's lower by about 0.03 eV. In r²SCAN, a dopant whose valence differs from the replaced atom's began with a moment, and unless one is given lost it, or was lower without it. A hybrid's own relaxation, which wasn't run, might trap a carrier that this leaves free.", "site": "Ge site, beside 6 O", "point_group": "mmm", "keeps_the_site's_symmetry": true, "dopant's_move_ang": 0.0, "bonds_ang": ["O 1.983", "O 1.983", "O 1.995", "O 1.995", "O 1.995", "O 1.995"], "the_replaced_atom's_bonds_ang": ["O 1.878", "O 1.878", "O 1.878", "O 1.878", "O 1.908", "O 1.908"], "atoms_near_the_dopant_ang": ["Ta 0.000 0.000 0.000", "O 1.402 1.402 0.000", "O -1.402 -1.402 0.000", "O 0.882 -0.882 -1.557", "O 0.882 -0.882 1.557", "O -0.882 0.882 -1.557", "O -0.882 0.882 1.557", "Ge 0.000 0.000 2.947", "Ge 0.000 0.000 -2.947", "O 1.335 -3.039 0.000", "O 3.038 -1.335 0.000", "O -3.039 1.335 0.000", "O -1.335 3.038 0.000", "Ge 2.216 -2.217 1.454", "Ge -2.217 2.216 1.454", "Ge 2.216 -2.217 -1.454", "Ge -2.217 2.216 -1.454", "O -1.359 -1.360 2.880", "O 1.359 1.359 2.880", "O 1.359 1.359 -2.880", "O -1.359 -1.359 -2.880", "Ge 2.238 2.238 1.453", "Ge 2.238 2.239 -1.453", "Ge -2.239 -2.238 1.453", "Ge -2.239 -2.239 -1.453", "O 0.860 3.550 1.438", "O 3.550 0.860 1.438", "O 0.860 3.550 -1.438", "O 3.550 0.860 -1.438", "O -3.550 -0.860 1.438", "O -0.860 -3.550 1.438", "O -3.550 -0.860 -1.438", "O -0.860 -3.550 -1.438"]}, "lattice_strain": {"method": "r²SCAN in VASP 6.6.1 (our patched build): the doped cell's stress, less the undoped cell's and corrected for the plane waves' cutoff and the forces left on its atoms, over the host's stiffness. This is the strain that would free the cell, to first order, averaged over the dopant's orientations. It includes the free carriers' own effect. The bands below are at the undoped lattice, and the gap's further change is the undoped host's under this strain, in r²SCAN.", "known_error": "Against measured lattices, for 17 dopants in Si, Ge, diamond, GaAs, GaSb and two oxides, the median error in the strain over the dopants' density was 0.25 Å³, or 9%, with every sign right, which passed our check. In those oxides, Nb's in SrTiO₃ was 1% too large, and Sn's in In₂O₃ 37% too small. It has no layered host. ", "mean_linear_strain_percent": 0.235, "by_axis_percent": {"across c": 0.161, "along c": 0.382}, "linear_strain_over_the_dopants'_density_ang3": 3.15, "gap's_further_change_eV": -0.108}, "bands": {"method": "Each method is a self-consistent run in VASP 6.6.1 (our patched build) on the structure above, with a Gaussian smearing of 0.08 eV and no spin–orbit coupling. Our own script unfolds its orbitals by projecting them on the host's Bloch states. A doped cell's band edge is where most of the weight of the host's edge state has gone, so the dopant's own states may lie in the gap beyond it. Where the dopant splits degenerate states, an edge or valley is the mean of those that fold onto one k-point of the cell. Changes are from the same cell with no dopant, and an edge's own shift is against the mean potential at the cores of the host's atoms beyond the dopant's neighbours. A share on an atom is that of the weight within all the atoms' spheres. Carriers count as free where over half of their orbital (or 35%, if that gives a whole number of them) lies on the host's few states nearest the edge, or nearly all on its nearest dozen, and the edge itself holds some. Two filled orbitals that share one such state evenly count as one. The plane waves reach 430 eV, with the PAW files Ge_d_GW, O_GW and Ta_pv. The undoped host's Fermi surface for that many carriers comes from fine k-meshes of its primitive cell, in the same method, at 0 K, and gives the rigid bands' values. The unfolded band's shift and slope at one pair of k-points then give the values with the dopant, and those with the same carriers in a uniform background in its place. Those points lie away from the array's Bragg planes, on HSE06's surface for the nearest of 0.5, 1, 2 or 3 carriers in the cell. An ordered array also slows an orbital just by mixing in the host's states that it folds nearby, as a random alloy wouldn't. So the slope is divided by that which the same mixture of up to 14 of the nearest would have in the rigid bands. The Fermi level and the edges keep the array's repulsion between those states, except among nearly level ones, whose mean is taken. The optical mass is ne²/ε₀ωp², with ωp unscreened, so a measured plasma edge lies lower by about √ε∞. It has no enhancement by phonons. None of these functionals has the carriers' dynamical screening, which narrows a real doped crystal's gap, and only the hybrid has part of their exchange. The absorption edge is the lowest vertical transition that the carriers don't block, whether or not it's allowed, with no excitons or band tails. The band that holds no carriers is taken to shift as its edge does. The array folds host states near the conduction edge onto each other, and the dopant's self-consistent potential mixes them. The scattering potential is the root-mean-square matrix element between those that first become nearly level, about 1.07 eV from the edge and 0.62 Å⁻¹ apart, times the cell's volume. Where a second band is nearly level at the same wavevector, the mean includes the element with it too, which may be zero by symmetry. In the Born approximation the rate of scattering between them goes as its square. It isn't a mobility, and says nothing of scattering between other states. It's left out where the dopant mixes them strongly with further levels. Levels are from the doped cell's valence edge, and their ranges are over the k-points that were run. The dopant's own are the states with over a quarter of their weight on it, within the energies that were looked at.", "known_error": "The masses missed our check against measured plasma energies: for 10 pairs of host and dopant, HSE06's median error was 32%, and the meta-GGAs' 19 to 34%. In HSE06, Mo in In₂O₃ got no mass, and counts as a miss. P in Ge was within 1%, Sn in In₂O₃ about 10% too light, C in GaAs 45% too heavy, and Nb in SrTiO₃ 65% too light. Two labs' masses for Al in ZnO themselves differ by a factor of 1.8. The rise of the absorption edge, or of the Fermi level over the valence edge, missed our check: for 10 donors in oxides and GaN, HSE06's was always above the measured one, by a median of 0.24 eV, or 82%, and the meta-GGAs' by 0.23 to 0.29 eV. It had the right order in 39 of the 41 pairs of one lab's samples that differ by over 0.05 eV. The gap's narrowing by carriers missed our check: for Si in β-Ga₂O₃ and Zn in GaAs, HSE06 gave only about 12% of that inferred from measurements, and the meta-GGAs about 5%. Which of a dopant's carriers are bound, and its own levels, weren't checked against measurements, and one dopant in a cell can't be a mixture of charge states. Mo on 6.25% of In₂O₃'s In sites has no free electrons here in HSE06, though measured Mo-doped films have 2 to 5×10²⁰ cm⁻³. In our tests on F in ZnO and Al in Si, a cutoff of 620 eV with finer grids moved the meta-GGAs' change of gap, Fermi level and mass by at most 1%. For Al in 54 atoms of Si, a finer k-mesh moved HSE06's by 3%, 1% and under 1%. The array's shape matters. For 147 dopants in two shapes of cell, scaled to one concentration, r²SCAN's change of gap differed by a median of 0.012 eV (28% of it), and for one in ten by over 0.04 eV, or more than its own size. Between two shapes of cell, for 120 donors and acceptors in r²SCAN, the dopant's effect on the Fermi level differed by a median of 0.006 eV (2% of its depth), and for one in ten by over 0.04 eV (9%). Its effect on the mass differed by under 4% of the mass for nine in ten. ", "r²SCAN, a meta-GGA": {"k_mesh": "3×3×3, through Γ", "spin": "It was started with a moment, and the array's moments are all parallel. An edge's level is the two spins' mean.", "outcome": "States that aren't host-like lie at the Fermi level and pin it, so each dopant gives about 0.27 free electrons to the host's conduction band, or 2.0×10²⁰ cm⁻³. That is our estimate of what the band holds once it has one Fermi level with those states, whose own levels are held fixed. The run's coarse k-mesh counts 0.15. It's more sensitive still to the dopant's bonds, which are r²SCAN's in every method. ", "undoped_gap_eV": 2.453, "gap_change_eV": 0.105, "conduction_edge": {"shift_eV": 0.088, "weight_kept_percent": 97, "on_the_dopant_percent": 0.6, "minority_spin_over_majority_eV": 0.009}, "valence_edge": {"shift_eV": -0.017, "weight_kept_percent": 99, "on_the_dopant_percent": 0.0, "minority_spin_over_majority_eV": 0.0}, "free_electrons": {"with_the_dopant": {"fermi_level_above_the_conduction_edge_eV": 0.414, "fermi_level_above_the_valence_edge_eV": 2.972, "absorption_edge's_rise_eV": 0.58}, "undoped_with_rigid_bands": {"fermi_level_above_the_conduction_edge_eV": 0.427, "absorption_edge's_rise_eV": 0.488, "optical_mass_in_electron_masses": 0.326, "optical_mass_by_axis": {"across c": 0.355, "along c": 0.28}, "unscreened_plasma_energy_eV": 0.923, "states_at_the_fermi_level_per_eV_cm3": 7.9e+20}, "rigid_bands'_change_with_spin_orbit_coupling": {"fermi_level's_depth_eV": 0.0, "optical_mass_percent": 0}}, "conduction_band_at_the_level_that_0.5_electrons_for_each_dopant_would_reach": {"slope_over_the_undoped_band's": 0.98, "with_only_the_seven_nearest_put_down_to_the_array": 0.98, "with_the_array's_own_slowing": 0.97, "weight_kept_percent": 97, "on_the_dopant_percent": 0.2, "on_the_replaced_atom_when_undoped_percent": 1.2}, "scattering_potential_for_electrons_eV_ang3": 16.0, "dopant's_own_levels": [{"shell": "d", "lies": "in the conduction band", "spin": "majority", "mean_eV": 2.96, "range_eV": [2.95, 2.98], "filled_percent": 85, "on_the_dopant_percent": 74}, {"shell": "d", "lies": "in the conduction band", "spin": "majority", "mean_eV": 4.42, "range_eV": [4.38, 4.47], "filled_percent": 0, "on_the_dopant_percent": 59}, {"shell": "d", "lies": "in the conduction band", "spin": "minority", "mean_eV": 4.53, "range_eV": [4.29, 4.72], "filled_percent": 0, "on_the_dopant_percent": 53}, {"shell": "d", "lies": "in the conduction band", "spin": "majority", "mean_eV": 4.87, "range_eV": [4.82, 4.91], "filled_percent": 0, "on_the_dopant_percent": 63}, {"shell": "d", "lies": "in the conduction band", "spin": "minority", "mean_eV": 5.26, "range_eV": [5.21, 5.33], "filled_percent": 0, "on_the_dopant_percent": 70}], "energies_looked_at_eV": [-1.1, 6.1], "notes": ["The sampled k-points lie too far beyond this Fermi surface to give a mass with the dopant."]}, "TASK, a meta-GGA made for band gaps": {"k_mesh": "3×3×3, through Γ", "spin": "It was started with a moment, and the array's moments are all parallel. An edge's level is the two spins' mean.", "outcome": "It gives no free carriers.", "moment_bohr_magnetons": {"cell": 0.96, "in_the_dopant's_sphere": 0.72, "in_its_neighbours'": -0.12}, "undoped_gap_eV": 3.378, "gap_change_eV": 0.112, "conduction_edge": {"shift_eV": 0.101, "weight_kept_percent": 84, "on_the_dopant_percent": 4.6, "split_in_the_majority_spin_between": [{"shift_eV": -0.007, "weight_percent": 14}, {"shift_eV": 0.103, "weight_percent": 84}], "minority_spin_over_majority_eV": -0.004}, "valence_edge": {"shift_eV": -0.011, "weight_kept_percent": 99, "on_the_dopant_percent": 0.0, "minority_spin_over_majority_eV": -0.002}, "gap_between_the_cell's_filled_and_empty_bands_at_the_k_points_run_eV": 0.096, "conduction_band_at_the_level_that_one_electron_for_each_dopant_would_reach": {"slope_over_the_undoped_band's": 0.99, "with_only_the_seven_nearest_put_down_to_the_array": 0.98, "with_the_array's_own_slowing": 0.97, "weight_kept_percent": 97, "on_the_dopant_percent": 0.2, "on_the_replaced_atom_when_undoped_percent": 1.2}, "scattering_potential_for_electrons_eV_ang3": 22.0, "impurity_bands_in_the_gap": [{"spin": "majority", "mean_eV": 3.39, "range_eV": [3.38, 3.39], "filled_percent": 96, "on_the_dopant_percent": 77, "on_its_neighbours_percent": 3, "can_hold_electrons": 1}], "dopant's_own_levels": [{"shell": "d", "lies": "in the gap", "spin": "majority", "mean_eV": 3.39, "range_eV": [3.38, 3.39], "filled_percent": 96, "on_the_dopant_percent": 77}, {"shell": "d", "lies": "in the conduction band", "spin": "majority", "mean_eV": 5.18, "range_eV": [5.13, 5.23], "filled_percent": 0, "on_the_dopant_percent": 62}, {"shell": "d", "lies": "in the conduction band", "spin": "majority", "mean_eV": 5.54, "range_eV": [5.52, 5.59], "filled_percent": 0, "on_the_dopant_percent": 73}, {"shell": "d", "lies": "in the conduction band", "spin": "minority", "mean_eV": 5.69, "range_eV": [5.59, 5.86], "filled_percent": 0, "on_the_dopant_percent": 43}, {"shell": "d", "lies": "in the conduction band", "spin": "minority", "mean_eV": 6.42, "range_eV": [6.33, 6.64], "filled_percent": 0, "on_the_dopant_percent": 68}], "energies_looked_at_eV": [-1.1, 7.0], "notes": ["The cell's own gap is narrower than that between these edges, since other states lie between them."]}, "LAK, a meta-GGA made for gaps and bonding": {"k_mesh": "3×3×3, through Γ", "spin": "It was started with a moment, and the array's moments are all parallel. An edge's level is the two spins' mean.", "outcome": "States that aren't host-like lie at the Fermi level and pin it, so each dopant gives about 0.04 free electrons to the host's conduction band, or 3.0×10¹⁹ cm⁻³. That is our estimate of what the band holds once it has one Fermi level with those states, whose own levels are held fixed. The run's coarse k-mesh counts 0.07. It's more sensitive still to the dopant's bonds, which are r²SCAN's in every method. ", "moment_bohr_magnetons": {"cell": 0.93, "in_the_dopant's_sphere": 0.65, "in_its_neighbours'": -0.05}, "undoped_gap_eV": 2.869, "gap_change_eV": 0.098, "conduction_edge": {"shift_eV": 0.086, "weight_kept_percent": 86, "on_the_dopant_percent": 5.0, "split_in_the_majority_spin_between": [{"shift_eV": 0.075, "weight_percent": 86}, {"shift_eV": 0.205, "weight_percent": 12}], "minority_spin_over_majority_eV": 0.022}, "valence_edge": {"shift_eV": -0.012, "weight_kept_percent": 100, "on_the_dopant_percent": 0.0, "minority_spin_over_majority_eV": 0.0}, "free_electrons": {"with_the_dopant": {"fermi_level_above_the_conduction_edge_eV": 0.121, "fermi_level_above_the_valence_edge_eV": 3.088, "absorption_edge's_rise_eV": 0.235}, "undoped_with_rigid_bands": {"fermi_level_above_the_conduction_edge_eV": 0.123, "absorption_edge's_rise_eV": 0.141, "optical_mass_in_electron_masses": 0.29, "optical_mass_by_axis": {"across c": 0.315, "along c": 0.249}, "unscreened_plasma_energy_eV": 0.377, "states_at_the_fermi_level_per_eV_cm3": 3.7e+20}}, "conduction_band_at_the_level_that_one_electron_for_each_dopant_would_reach": {"slope_over_the_undoped_band's": 0.99, "with_only_the_seven_nearest_put_down_to_the_array": 0.98, "with_the_array's_own_slowing": 0.97, "weight_kept_percent": 97, "on_the_dopant_percent": 0.2, "on_the_replaced_atom_when_undoped_percent": 1.2}, "scattering_potential_for_electrons_eV_ang3": 21.0, "dopant's_own_levels": [{"shell": "d", "lies": "in the conduction band", "spin": "majority", "mean_eV": 3.06, "range_eV": [3.06, 3.07], "filled_percent": 93, "on_the_dopant_percent": 77}, {"shell": "d", "lies": "in the conduction band", "spin": "majority", "mean_eV": 4.86, "range_eV": [4.81, 4.91], "filled_percent": 0, "on_the_dopant_percent": 61}, {"shell": "d", "lies": "in the conduction band", "spin": "minority", "mean_eV": 5.13, "range_eV": [4.98, 5.37], "filled_percent": 0, "on_the_dopant_percent": 49}, {"shell": "d", "lies": "in the conduction band", "spin": "majority", "mean_eV": 5.29, "range_eV": [5.24, 5.33], "filled_percent": 0, "on_the_dopant_percent": 65}, {"shell": "d", "lies": "in the conduction band", "spin": "minority", "mean_eV": 5.74, "range_eV": [5.68, 5.79], "filled_percent": 0, "on_the_dopant_percent": 71}], "energies_looked_at_eV": [-1.1, 6.5], "notes": ["The sampled k-points lie too far beyond this Fermi surface to give a mass with the dopant."]}, "no_result": {"HSE06": "It wasn't run in this cell."}}, "run_times": ["PBEsol relaxation of a doped cell in VASP, 6 runs (72 atoms): 505 to 1,174 s each on 8 vCPUs (AMD EPYC).", "r²SCAN relaxation of a doped cell in VASP, 5 runs (72 to 144 atoms): 1,898 to 11,886 s each on 32 vCPUs (AMD EPYC, Intel Xeon).", "r²SCAN bands of the doped cell in VASP (144 atoms): 4,241 s on 32 vCPUs (Intel Xeon).", "r²SCAN bands of the undoped cell in VASP (144 atoms): 1,378 s on 32 vCPUs (Intel Xeon).", "TASK bands of the doped cell in VASP (144 atoms): 4,701 s on 32 vCPUs (AMD EPYC).", "TASK bands of the undoped cell in VASP (144 atoms): 1,331 s on 32 vCPUs (Intel Xeon).", "LAK bands of the doped cell in VASP (144 atoms): 5,670 s on 32 vCPUs (AMD EPYC).", "LAK bands of the undoped cell in VASP (144 atoms): 2,506 s on 32 vCPUs (AMD EPYC).", "r²SCAN stress of the doped cell in VASP (144 atoms): 10,327 s on 32 vCPUs (Intel Xeon).", "r²SCAN stress of the undoped cell in VASP (144 atoms): 1,690 s on 32 vCPUs (Intel Xeon)."]}